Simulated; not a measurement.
{"formula": "Sr4GeSe5", "space_group": "I4", "property": "effective masses", "method": {"name": "r²SCAN+rVV10 without spin–orbit coupling or phonons, as the bare bands' conductivity masses, averaged over each edge's carriers at 300 K", "program": "The DFT code and BoltzTraP2 26.3.1", "known_error": "In our tests against HSE06 with spin–orbit coupling, r²SCAN's mean masses were 8% off for the electrons of 12 semiconductors and 13% off for the holes of nine, which were mostly too light."}, "notes": ["A carrier's mass is the harmonic mean over directions.", "The distance to the next band is the least at one k-point, among the states within 0.1 eV of the edge.", "Coordinates of k are in the reciprocal axes of the conventional cell.", "The remaining notes are on the crystal's structure and ground state.", "The gap in r²SCAN+rVV10 is typically 20 to 30% too narrow, by our tests."], "caution": "Some of these results are doubtful; see the notes after them.", "values": {"electron_mass_mₑ": 0.44, "electron_masses_by_direction_mₑ": {"in the ab plane": 0.44, "along c": 0.46}, "electron_density_of_states_mass_mₑ": 0.96, "effective_density_of_conduction_states_at_300_K_per_cm3": 2.4e+19, "conduction_bottom_at": "zone-boundary point k = (1, 0, 0)", "distance_to_the_next_conduction_band_eV": 0.43, "hole_mass_mₑ": 1.8, "hole_masses_by_direction_mₑ": {"in the ab plane": 2.2, "along c": 1.3}, "hole_density_of_states_mass_mₑ": 4.7, "effective_density_of_valence_states_at_300_K_per_cm3": 2.6e+20, "valence_top_at": "near k = (0.31, 0.11, 0)", "distance_to_the_next_valence_band_eV": 0.2}, "structure": {"cell": {"a": 9.719, "c": 6.2}, "sites": [["Sr", "8c", 0.0997, 0.3, 0], ["Ge", "2a", 0, 0, 0.4629], ["Se", "2a", 0, 0, 0.056], ["Se", "8c", 0.0968, 0.2913, 0.4988]], "relaxed_in": "r²SCAN+rVV10", "starting_structure": "a calculated one from the Alexandria database"}, "ground_state": {"method": "r²SCAN+rVV10", "program": "dft", "energy_above_hull_meV_per_atom": 57, "magnetic_order": "none"}, "notes_on_the_results": {"notes": ["HSE06 puts the valence top at zone-boundary point k = (0.5, 0.5, 0.5), so the holes' masses may differ from these."]}, "run_times": {"this_property": ["r²SCAN+rVV10 single point with band energies, 2 runs (10 atoms, 32 k-points): 13 s (bands at 1 k-point) and 22 s (bands at 31 k-points) on 4 vCPUs (AMD EPYC).", "r²SCAN+rVV10 single point with band energies, 5 runs (10 atoms, 32 k-points): from 19 s (bands at 210 k-points) to 41 s (bands at 320 k-points) on 16 vCPUs (AMD EPYC), summing to 2.3 min.", "BoltzTraP2, band interpolation and Boltzmann transport (10 atoms, 5 bands, 718 irreducible k-points): 21 s on 4 vCPUs (AMD EPYC).", "Together these used 41 vCPU-minutes."]}}